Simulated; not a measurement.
{"formula": "La3Rh2Zn2Si4", "space_group": "Immm", "property": "Bader charges", "method": {"name": "r²SCAN, with Bader's analysis of the density", "program": "our DFT code", "known_error": "In our tests on over 100 crystals, our DFT code's and VASP's mean charges of an element differed by 0.01 e in the median, and by about 0.3 e at most, in perchlorates, where our DFT code's match a calculation with all the electrons."}, "notes": ["Sites are numbered by element in the order of the structure's list, and are given only where an element's atoms differ by 0.05 e or more.", "A Bader charge is not an oxidation state: in a salt it's usually smaller, and in an alloy it also counts how the atoms share the space.", "Our own script averages the atoms' charges, and gives any maximum of the density on a bond between two like atoms of a non-metal or metalloid to those atoms.", "Electrons between the atoms, as in an electride, count as an atom's unless the density has a maximum there."], "caution": "The crystal's structure or ground state is in some doubt; see the notes after the results.", "values": {"mean_charges_e": {"La": 1.47, "Rh": -0.93, "Zn": -0.46, "Si": -0.41}, "charges_of_unlike_sites_e": {"La1": 1.43, "La2": 1.49, "Si1": -0.9, "Si2": 0.09}, "mean_basin_volumes_Å3": {"La": 22.0, "Rh": 19.3, "Zn": 19.0, "Si": 19.2}}, "structure": {"cell": {"a": 4.154, "b": 4.255, "c": 24.821}, "sites": [["La", "2a", 0, 0, 0], ["La", "4j", 0.5, 0, 0.1484], ["Rh", "4i", 0, 0, 0.2497], ["Zn", "4j", 0.5, 0, 0.4023], ["Si", "4i", 0, 0, 0.4518], ["Si", "4j", 0.5, 0, 0.2999]], "relaxed_in": "r²SCAN", "starting_structure": "a calculated one from the Open Quantum Materials Database"}, "ground_state": {"method": "r²SCAN", "program": "our DFT code", "energy_above_hull_meV_per_atom": 22, "magnetic_order": "ferromagnetic", "kind_of_order_is_decided_in_this_method": false}, "notes_on_the_results": {"notes": ["The remaining notes are on the crystal's structure and ground state.", "DFT often gives a metal weak moments that the real one lacks, so this one's may not be real."]}, "run_times": {"this_property": ["Our DFT code, r²SCAN single point with Bader charges (11 atoms, 400 k-points, spin-polarised): 47 s on 16 vCPUs (AMD EPYC)."]}}